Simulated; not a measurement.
{"formula": "V2CS2", "space_group": "R-3m", "property": "orbital make-up of the electronic states", "method": {"name": "r²SCAN+rVV10, with Löwdin's projections of the states", "program": "our DFT code", "known_error": "In our tests on 61 crystals, our DFT code and VASP agreed within 0.05 eV on a centre and 1 point on a share nine times in ten, but another choice of orbitals often changes a share by 10 to 60% of itself, and typically moves a centre by 0.1 eV, or by 0.3 for an early metal's d and 0.7 for a metal's p."}, "notes": ["Our DFT code projects the states on free atoms' orbitals, made orthogonal by Löwdin's method, and our own script averages over energy, so counts and shares are approximate.", "A shell's centre is the mean energy of the middle 80% of its filled states, over all its element's atoms, and its marks are the means around their 10% and 90% points. Its count includes its share of the bonds, so a formally empty shell has one too.", "Energies are from the Fermi level, and states are counted down to −17 eV. A shell may have gaps between its marks, so its centre is a mean and needn't be a level. Weight in a distant band can pull a mark far out, and the centre too.", "Densities of states are of both spins, and are converged to about 5%, except beside narrow peaks and in dips. Those at the Fermi level are averaged over about 0.1 eV, so beside a steep edge they take in its tail.", "The rest of the states lies in shells that aren't named, such as most elements' outer s, or in no orbital, as between the atoms. Most metals' empty p shells aren't projected on, so their neighbours' counts and shares take in part of that weight."], "values": {"filled_shells": {"V 3d": {"electrons_per_atom": 3.8, "centre_eV": -3.38, "lower_mark_eV": null, "upper_mark_eV": -0.7}, "C 2p": {"electrons_per_atom": 3.3, "centre_eV": -4.63, "lower_mark_eV": -6.3, "upper_mark_eV": -2.5}, "S 3p": {"electrons_per_atom": 4.3, "centre_eV": -3.62, "lower_mark_eV": -6.0, "upper_mark_eV": -1.5}}, "states_at_the_fermi_level_per_eV_per_atom": 0.31, "mean_states_per_eV_per_atom_in_ranges_from_the_fermi_level": {"−1.5 to 0 eV": 0.34, "−0.3 to 0 eV": 0.25, "0 to 0.3 eV": 0.41, "0 to 1.5 eV": 0.79}, "shares_at_the_fermi_level_percent": {"V 3d": 73, "S 3p": 20, "C 2p": 5, "the rest": 2}, "states_at_the_fermi_level_per_eV_per_atom_of_its_element": {"V 3d": 0.58, "C 2p": 0.074, "S 3p": 0.16}}, "structure": {"cell": {"a": 3.053, "c": 25.429}, "sites": [["V", "6c", 0, 0, 0.376], ["C", "3a", 0, 0, 0], ["S", "6c", 0, 0, 0.2293]], "relaxed_in": "r²SCAN+rVV10", "starting_structure": "a calculated one from the Alexandria database"}, "ground_state": {"method": "r²SCAN+rVV10", "program": "our DFT code", "energy_above_hull_meV_per_atom": 187, "magnetic_order": "none"}, "notes_on_the_results": {"notes": ["Part of V 3d lies far down, among the s bands, which pull its lower mark down to −7.8 eV, so that isn't given as a value.", "Within 1.5 eV of the Fermi level the density of states, per eV and atom and averaged over about 0.1 eV, is highest (1.51) at +1.35 eV. Within 1.5 eV of the Fermi level it is lowest (0.23) at −0.25 eV."]}, "run_times": {"this_property": ["Our DFT code, r²SCAN+rVV10 single point with density of states (5 atoms, 13×13×13 k-mesh, 25×25×25 k-mesh for the density of states): 20 s on 16 vCPUs (Intel Xeon)."]}}